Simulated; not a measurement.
{"formula": "Tm2ZnS4", "space_group": "Pnma", "property": "phonon spectrum", "method": {"name": "harmonic phonons by finite displacements in r²SCAN", "program": "Our DFT code for the forces and phonopy 4.13 for the interpolation, with our own scripts for the force constants and sums", "known_error": "In our tests of r²SCAN on insulators without moments, the highest optical frequency at Γ, without any longitudinal shift, was typically 1.3% from the measured one (91 crystals) and the entropy at 298 K 1.2% (62), with nine in ten within about 6 and 4%, but one soft polar mode was 30% too low."}, "notes": ["The force constants are from frozen waves at 8 distinct wavevectors, on a superlattice that is at least 12 Å across.", "The LO–TO splitting is from Born charges and ε∞ found by perturbation theory in our DFT code with r²SCAN.", "The sums over the modes are given whether or not the crystal survives to each temperature, and leave out anharmonicity and thermal expansion.", "The sums also lack the part of the 4f electrons that are held in the core.", "An instability between the calculated wavevectors could be missed, as could a weak one to a uniform strain.", "The Debye temperature is that of a Debye spectrum with the same mean frequency, and can lie far from the usual one, which rests on the sound waves.", "The dispersion's lines are in the reciprocal axes of the conventional cell, and run from Γ up to the wave that doubles the primitive cell. A point with * is interpolated, which is least sure for the lowest branches, and can make a real mode imaginary. At ζ = 0 the longitudinal modes have their shift for that direction.", "Wavevectors q are in the reciprocal axes of the conventional cell.", "Our tests of these vibrations against measurement had no crystal with a partly filled 4f shell in the core.", "The remaining notes are on the crystal's structure and ground state.", "Tm is calculated as trivalent, with its 4f electrons held in the core, so their moment and levels are left out. Its PAW file is pslibrary's, regenerated with an added f projector that was set by agreement with VASP.", "Tm's empty 4f level may really lie below the conduction band, and narrow the gap.", "The gap in r²SCAN is usually too narrow, unless a real 4f level lies inside it."], "caution": "The crystal's structure or ground state is in some doubt; see the notes after the results.", "structure": {"cell": {"a": 13.311, "b": 7.748, "c": 6.253}, "sites": [["Tm", "4a", 0, 0, 0], ["Tm", "4c", 0.2345, 0.25, 0.4962], ["Zn", "4c", 0.4084, 0.25, 0.912], ["S", "4c", 0.0707, 0.25, 0.7442], ["S", "4c", 0.4099, 0.25, 0.2761], ["S", "8d", 0.1681, 0.5121, 0.2436]], "relaxed_in": "r²SCAN", "starting_structure": "a measured one from the Crystallography Open Database"}, "values": {"has_imaginary_modes": false, "highest_frequency_cm-1": 375, "optical_frequencies_at_gamma_cm-1": [41, 49, 52, 54, 57, 59, 65, 66, 71, 75, 76, 77, 79, 79, 79, 84, 88, 89, 98, 100, 102, 105, 111, 122, 125, 142, 142, 145, 145, 149, 153, 163, 178, 193, 196, 198, 202, 204, 207, 208, 211, 220, 221, 222, 222, 222, 223, 225, 226, 226, 226, 231, 232, 234, 238, 238, 239, 243, 244, 250, 251, 256, 261, 272, 272, 279, 292, 294, 296, 297, 304, 312, 317, 329, 329, 334, 340, 351, 352, 364, 374], "frequencies_at_zone_boundary_cm-1": {"q = (1/2, 0, 0)": [28, 28, 30, 30, 51, 51, 54, 54, 64, 64, 70, 70, 73, 73, 74, 74, 79, 79, 82, 82, 90, 90, 102, 102, 106, 106, 137, 137, 138, 138, 142, 142, 155, 155, 170, 170, 194, 194, 202, 202, 206, 206, 215, 215, 220, 220, 221, 221, 225, 225, 226, 226, 230, 230, 235, 235, 236, 236, 238, 238, 247, 247, 257, 257, 262, 262, 274, 274, 287, 287, 297, 297, 298, 298, 318, 318, 332, 332, 344, 344, 352, 352, 371, 371], "q = (1/2, 0, 1/2)": [42, 42, 50, 50, 50, 50, 59, 59, 61, 61, 68, 68, 69, 69, 83, 83, 86, 86, 93, 93, 95, 95, 111, 111, 111, 111, 117, 117, 129, 129, 134, 134, 148, 148, 171, 171, 194, 194, 205, 205, 207, 207, 208, 208, 209, 209, 216, 216, 218, 218, 221, 221, 227, 227, 232, 232, 243, 243, 246, 246, 251, 251, 263, 263, 263, 263, 269, 269, 284, 284, 293, 293, 296, 296, 324, 324, 326, 326, 337, 337, 356, 356, 374, 374], "q = (0, 0, 1/2)": [42, 42, 50, 50, 53, 53, 56, 56, 58, 58, 69, 69, 73, 73, 80, 80, 81, 81, 96, 96, 99, 99, 109, 109, 111, 111, 117, 117, 129, 129, 134, 134, 149, 149, 171, 171, 193, 193, 206, 206, 207, 207, 208, 208, 211, 211, 216, 216, 217, 217, 218, 218, 227, 227, 232, 232, 242, 242, 247, 247, 251, 251, 263, 263, 263, 263, 269, 269, 284, 284, 294, 294, 296, 296, 324, 324, 327, 327, 337, 337, 355, 355, 375, 375], "q = (0, 1/2, 0)": [46, 46, 46, 46, 55, 55, 59, 59, 67, 67, 72, 72, 77, 77, 80, 80, 86, 86, 89, 89, 90, 90, 109, 109, 113, 113, 119, 119, 130, 130, 136, 136, 150, 150, 159, 159, 200, 200, 202, 202, 210, 210, 218, 218, 221, 221, 224, 224, 225, 225, 228, 228, 230, 230, 232, 232, 232, 232, 242, 242, 243, 243, 251, 251, 272, 272, 276, 276, 291, 291, 293, 293, 308, 308, 324, 324, 335, 335, 336, 336, 356, 356, 362, 362], "q = (1/2, 1/2, 0)": [48, 48, 48, 48, 52, 52, 52, 52, 70, 70, 70, 70, 82, 82, 82, 82, 86, 86, 86, 86, 98, 98, 98, 98, 118, 118, 118, 118, 133, 133, 133, 133, 155, 155, 155, 155, 200, 200, 200, 200, 214, 214, 214, 214, 223, 223, 223, 223, 228, 228, 228, 228, 230, 230, 230, 230, 234, 234, 234, 234, 249, 249, 249, 249, 274, 274, 274, 274, 292, 292, 292, 292, 314, 314, 314, 314, 336, 336, 336, 336, 360, 360, 360, 360], "q = (1/2, 1/2, 1/2)": [52, 52, 52, 52, 59, 59, 59, 59, 64, 64, 64, 64, 80, 80, 80, 80, 89, 89, 89, 89, 94, 94, 94, 94, 120, 120, 120, 120, 129, 129, 129, 129, 157, 157, 157, 157, 200, 200, 200, 200, 208, 208, 208, 208, 218, 218, 218, 218, 224, 224, 224, 224, 230, 230, 230, 230, 242, 242, 242, 242, 250, 250, 250, 250, 272, 272, 272, 272, 292, 292, 292, 292, 313, 313, 313, 313, 330, 330, 330, 330, 362, 362, 362, 362], "q = (0, 1/2, 1/2)": [54, 54, 54, 54, 58, 58, 58, 58, 65, 65, 70, 70, 77, 77, 77, 77, 84, 84, 89, 89, 90, 90, 102, 102, 118, 118, 118, 118, 131, 131, 132, 132, 153, 153, 161, 161, 200, 200, 202, 202, 209, 209, 209, 209, 217, 217, 218, 218, 223, 223, 224, 224, 226, 226, 234, 234, 240, 240, 244, 244, 248, 248, 251, 251, 266, 266, 276, 276, 291, 291, 296, 296, 306, 306, 317, 317, 329, 329, 330, 330, 362, 362, 362, 362]}, "dispersion_cm-1": {"(ζ, 0, 0)": {"ζ = 0": [0, 0, 0, 41, 49, 52, 55, 57, 59, 65, 65, 71, 75, 76, 77, 79, 79, 79, 85, 88, 89, 98, 100, 102, 105, 111, 122, 125, 142, 143, 145, 149, 151, 153, 163, 178, 193, 196, 198, 202, 207, 208, 211, 220, 221, 222, 222, 222, 223, 224, 225, 226, 226, 231, 232, 234, 238, 238, 239, 243, 244, 250, 251, 256, 261, 272, 272, 277, 279, 292, 294, 296, 297, 304, 312, 324, 329, 334, 340, 345, 351, 358, 364, 374], "ζ = 1/4*": [15, 15, 28, 38, 43, 49, 54, 62, 63, 65, 67, 70, 74, 76, 77, 78, 79, 79, 82, 84, 90, 90, 101, 105, 106, 107, 128, 130, 139, 144, 144, 147, 150, 158, 164, 176, 193, 195, 200, 202, 207, 208, 212, 219, 220, 220, 221, 222, 224, 224, 226, 227, 229, 230, 233, 234, 238, 238, 239, 241, 244, 250, 253, 257, 260, 268, 273, 276, 283, 291, 295, 296, 297, 302, 314, 322, 330, 334, 342, 345, 351, 355, 367, 373], "ζ = 1/2": [28, 28, 30, 30, 51, 51, 54, 54, 64, 64, 70, 70, 73, 73, 74, 74, 79, 79, 82, 82, 90, 90, 102, 102, 106, 106, 137, 137, 138, 138, 142, 142, 155, 155, 170, 170, 194, 194, 202, 202, 206, 206, 215, 215, 220, 220, 221, 221, 225, 225, 226, 226, 230, 230, 235, 235, 236, 236, 238, 238, 247, 247, 257, 257, 262, 262, 274, 274, 287, 287, 297, 297, 298, 298, 318, 318, 332, 332, 344, 344, 352, 352, 371, 371]}, "(0, ζ, 0)": {"ζ = 0": [0, 0, 0, 41, 49, 52, 55, 57, 59, 65, 66, 71, 75, 76, 77, 79, 79, 80, 84, 88, 89, 98, 100, 102, 105, 114, 122, 125, 142, 143, 145, 145, 149, 153, 163, 178, 193, 198, 198, 204, 207, 208, 211, 220, 221, 222, 222, 222, 223, 225, 226, 226, 226, 231, 232, 234, 237, 238, 239, 243, 244, 250, 251, 254, 256, 261, 272, 272, 292, 294, 296, 297, 304, 312, 317, 329, 329, 333, 334, 340, 351, 351, 364, 374], "ζ = 1/4*": [25, 26, 49, 52, 52, 55, 57, 58, 60, 65, 65, 72, 72, 76, 76, 78, 82, 86, 87, 87, 87, 101, 104, 106, 107, 116, 118, 120, 136, 139, 141, 147, 148, 148, 158, 172, 196, 199, 200, 203, 209, 211, 211, 220, 221, 221, 223, 224, 224, 225, 226, 226, 227, 231, 233, 234, 236, 237, 237, 241, 244, 246, 248, 258, 263, 267, 272, 273, 293, 294, 294, 297, 303, 311, 319, 327, 332, 334, 335, 340, 352, 353, 361, 371], "ζ = 1/2": [46, 46, 46, 46, 55, 55, 59, 59, 67, 67, 72, 72, 77, 77, 80, 80, 86, 86, 89, 89, 90, 90, 109, 109, 113, 113, 119, 119, 130, 130, 136, 136, 150, 150, 159, 159, 200, 200, 202, 202, 210, 210, 218, 218, 221, 221, 224, 224, 225, 225, 228, 228, 230, 230, 232, 232, 232, 232, 242, 242, 243, 243, 251, 251, 272, 272, 276, 276, 291, 291, 293, 293, 308, 308, 324, 324, 335, 335, 336, 336, 356, 356, 362, 362]}, "(0, 0, ζ)": {"ζ = 0": [0, 0, 0, 41, 49, 52, 55, 57, 59, 65, 65, 72, 75, 76, 77, 79, 79, 79, 84, 88, 89, 98, 100, 102, 105, 111, 122, 125, 142, 143, 145, 145, 149, 156, 167, 178, 193, 196, 198, 202, 204, 207, 208, 211, 220, 221, 222, 222, 222, 224, 226, 226, 226, 231, 232, 234, 238, 238, 239, 241, 244, 250, 251, 256, 261, 272, 272, 272, 279, 292, 294, 296, 297, 304, 317, 329, 329, 331, 334, 343, 351, 364, 373, 374], "ζ = 1/4*": [31, 33, 41, 50, 51, 54, 54, 57, 62, 62, 64, 67, 71, 74, 78, 80, 81, 82, 85, 91, 92, 100, 102, 103, 111, 118, 119, 121, 125, 126, 140, 143, 159, 160, 168, 170, 192, 196, 201, 203, 206, 207, 208, 211, 214, 215, 215, 219, 219, 220, 225, 225, 226, 228, 232, 233, 235, 241, 246, 247, 248, 250, 258, 258, 263, 269, 269, 272, 280, 289, 294, 296, 297, 297, 325, 325, 328, 330, 331, 342, 353, 358, 375, 375], "ζ = 1/2": [42, 42, 50, 50, 53, 53, 56, 56, 58, 58, 69, 69, 73, 73, 80, 80, 81, 81, 96, 96, 99, 99, 109, 109, 111, 111, 117, 117, 129, 129, 134, 134, 149, 149, 171, 171, 193, 193, 206, 206, 207, 207, 208, 208, 211, 211, 216, 216, 217, 217, 218, 218, 227, 227, 232, 232, 242, 242, 247, 247, 251, 251, 263, 263, 263, 263, 269, 269, 284, 284, 294, 294, 296, 296, 324, 324, 327, 327, 337, 337, 355, 355, 375, 375]}}, "density_of_states": {"bin_width_cm-1": 20, "percent_of_modes": [0, 1, 8, 9, 8, 6, 5, 3, 2, 2, 11, 12, 8, 5, 6, 2, 6, 3, 3]}, "mean_frequency_cm-1": 190, "mean_frequency_by_element_cm-1": {"Tm": 102, "Zn": 147, "S": 244}, "debye_temperature_of_the_mean_frequency_K": 364, "widest_gap_cm-1": 14, "branch_groups": [{"branches": 36, "range_cm-1": [0, 178], "kinetic_energy_percent": {"Tm": 61, "Zn": 24, "S": 15}}, {"branches": 48, "range_cm-1": [192, 375], "kinetic_energy_percent": {"S": 89}}], "zero_point_energy_meV_per_atom": 35.3, "vibrational_free_energy_meV_per_atom": {"50 K": 35, "100 K": 31, "200 K": 12, "298 K": -16, "600 K": -146, "1000 K": -377}, "vibrational_entropy_J_per_K_mol_atoms": {"50 K": 4.0, "100 K": 11.1, "200 K": 23.5, "298 K": 32.3, "600 K": 49.0, "1000 K": 61.5}, "isochoric_heat_capacity_J_per_K_mol_atoms": {"50 K": 6.8, "100 K": 14.2, "200 K": 20.9, "298 K": 22.9, "600 K": 24.4, "1000 K": 24.8}, "isochoric_specific_heat_at_298_K_J_per_g_K": 0.302, "mean_on_site_force_constant_N_per_m": {"Tm": 135, "Zn": 108, "S": 122}, "rms_displacement_along_one_axis_at_298_K_Å": {"Tm": 0.092, "Zn": 0.109, "S": 0.094}, "rms_displacement_along_one_axis_at_0_K_Å": {"Tm": 0.035, "Zn": 0.048, "S": 0.051}, "rms_displacement_by_axis_at_298_K_Å": {"Tm": {"a": 0.091, "b": 0.089, "c": 0.094}, "Zn": {"a": 0.12, "b": 0.119, "c": 0.086}, "S": {"a": 0.094, "b": 0.095, "c": 0.092}}}, "ground_state": {"method": "r²SCAN", "program": "our DFT code", "energy_above_hull_meV_per_atom": 10, "magnetic_order_without_4f_moments": "none"}, "notes_on_the_results": {"notes": ["The optical frequencies at Γ are without the shift of the longitudinal modes, which takes none above the highest.", "The zone's boundary is listed only where a wave doubles the cell. The softest mode there has 67% of its kinetic energy on Tm, 22% on S and 11% on Zn, and moves the atoms mostly along b.", "The remaining notes are on the crystal's structure and ground state.", "Learned potentials relaxed some other structures of this formula and put them higher, and DFT didn't calculate them, so one may still be lower."]}, "run_times": {"this_property": ["Our DFT code, r²SCAN single point (28 atoms, 32 k-points): 40 s on 4 vCPUs (AMD EPYC).", "Our DFT code, r²SCAN single point, 114 runs: from 16 s (28 atoms, 32 k-points) to 57 s (56 atoms, 16 k-points) on 16 vCPUs (AMD EPYC), summing to 63 min.", "Our DFT code, r²SCAN DFPT permittivity and Born charges with their ground state (28 atoms, 24 k-points, 192-point k-mesh for the field's response in a reduced basis): 5.2 min on 16 vCPUs (AMD EPYC).", "phonopy, phonon spectrum and thermal properties from given force constants (28 atoms): 5 s on 4 vCPUs (AMD EPYC).", "phonopy, phonon density of states from given force constants (28 atoms): 3 s on 4 vCPUs (AMD EPYC).", "phonopy, phonon dispersion from given force constants (28 atoms): 2 s on 4 vCPUs (AMD EPYC).", "Together these used 18 vCPU-hours."]}}